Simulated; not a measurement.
{"formula": "BaO", "space_group": "P6_3/m", "property": "orbital make-up of the electronic states", "method": {"name": "r²SCAN+rVV10, with Löwdin's projections of the states", "program": "our DFT code", "known_error": "In our tests on 61 crystals, our DFT code and VASP agreed within 0.05 eV on a centre and 1 point on a share nine times in ten, but another choice of orbitals often changes a share by 10 to 60% of itself, and typically moves a centre by 0.1 eV, or by 0.3 for an early metal's d and 0.7 for a metal's p."}, "notes": ["Our DFT code projects the states on free atoms' orbitals, made orthogonal by Löwdin's method, and our own script averages over energy, so counts and shares are approximate.", "A shell's centre is the mean energy of the middle 80% of its filled states, over all its element's atoms, and its marks are the means around their 10% and 90% points. Its count includes its share of the bonds, so a formally empty shell has one too.", "What a shell has below the lowest energy that is counted, as in the 2s bands of N, O and F, is left out, so its count can be short.", "Energies are from the valence-band top, and states are counted down to −12 eV, or −17 for Ba 5p. A shell may have gaps between its marks, so its centre is a mean and needn't be a level. Weight in a distant band can pull a mark far out, and the centre too.", "The shares of the highest filled and the lowest empty state are means over any states that are degenerate with them. Those within 0.3 eV can differ, since a flatter band nearby can outweigh that state.", "The empty d shell of Ba is projected on for the shares, and not for the counts.", "The d shell of Ba is wide enough to take in part of the neighbours' states, so its weight in the filled states can be too high.", "These states are calculated without spin–orbit coupling, which would split Ba 5p.", "The remaining notes are on the crystal's structure and ground state.", "The gap in r²SCAN+rVV10 is typically 20 to 30% too narrow, by our tests."], "caution": "Some of these results are doubtful; see the notes after them.", "values": {"filled_shells": {"Ba 5p": {"electrons_per_atom": 6.0, "centre_eV": -10.97, "lower_mark_eV": -11.6, "upper_mark_eV": -10.2}, "O 2p": {"electrons_per_atom": 5.4, "centre_eV": -1.0, "lower_mark_eV": -1.9, "upper_mark_eV": -0.4}}, "shares_within_0.3_eV_of_the_valence_band_top_percent": {"O 2p": 85, "Ba 5d": 6, "the rest": 9}, "shares_within_0.3_eV_of_the_conduction_band_bottom_percent": {"Ba 5d": 27, "O 2p": 3, "the rest": 71}, "shares_of_the_highest_filled_state_percent": {"O 2p": 86, "Ba 5d": 4, "the rest": 10}, "shares_of_the_lowest_empty_state_percent": {"Ba 5d": 26, "the rest": 74}}, "structure": {"cell": {"a": 9.959, "c": 4.404}, "sites": [["Ba", "6h", 0.0792, 0.4036, 0.25], ["O", "6h", 0.0738, 0.6576, 0.25]], "relaxed_in": "r²SCAN+rVV10", "starting_structure": "a calculated one from the Alexandria database"}, "ground_state": {"method": "r²SCAN+rVV10", "program": "our DFT code", "energy_above_hull_meV_per_atom": 211, "magnetic_order": "none"}, "notes_on_the_results": {"notes": ["The highest energy at which Ba 5p holds most of the states is −10.21 eV, and the next band begins 8.65 eV above that.", "The rest of the states lies in shells that aren't named, such as most elements' outer s, or in no orbital, as between the atoms. At the conduction-band bottom it is so large that the named shells are a poor description. Most metals' empty p shells aren't projected on, so their neighbours' counts and shares take in part of that weight.", "The remaining notes are on the crystal's structure and ground state.", "The crystal lies 211 meV per atom above another structure of this formula, a measured one (COD 9008599) in space group Fm-3m."]}, "run_times": {"this_property": ["Our DFT code, r²SCAN+rVV10 single point with density of states, 2 runs (12 atoms, 54 k-points, 637-point k-mesh for the density of states): 29 to 32 s each on 16 vCPUs (Intel Xeon).", "Of these, the runs added for the analysis of the shells (methods run: r²SCAN+rVV10) used 8.5 vCPU-minutes.", "Of these, the runs added for the analysis of the band edges (methods run: r²SCAN+rVV10) used 7.7 vCPU-minutes.", "A calculation may also rest on runs that weren't added for it."]}}